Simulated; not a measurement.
{"formula": "Rb2PdI3F", "space_group": "Amm2", "property": "spin–orbit splittings at the band edges", "method": {"name": "r²SCAN with spin–orbit coupling", "program": "dft", "known_error": "In our tests on 11 semiconductors with no atom heavier than tellurium, r²SCAN's split-off energies were typically 5% under the measured ones (in Carrier and Wei, arXiv:cond-mat/0403409), while its gaps are usually too narrow, and its spin splittings have had only one test against measurement (Sakano et al., arXiv:1205.3005)."}, "notes": ["The bands, and so the gap, were made self-consistent with spin–orbit coupling, with no atom moved.", "Coordinates of k are in the reciprocal axes of the conventional cell."], "caution": "Some of these results are doubtful; see the notes after them.", "structure": {"cell": {"a": 4.334, "b": 9.41, "c": 11.828}, "sites": [["Rb", "4d", 0, 0.1926, 0], ["Pd", "2b", 0.5, 0, 0.2361], ["I", "2b", 0.5, 0, 0.452], ["I", "4e", 0.5, 0.2198, 0.739], ["F", "2b", 0.5, 0, 0.0583]], "relaxed_in": "r²SCAN+rVV10", "starting_structure": "a calculated one from the Open Quantum Materials Database"}, "values": {"r²SCAN_gap_without_the_coupling_eV": 0.85, "r²SCAN_gap_with_the_coupling_eV": 0.78, "valence_top_at": "Γ", "conduction_bottom_at": "zone-boundary point k = (0, 0, 1)", "valence_spin_splitting_meV": 0, "valence_spin_splitting_coefficient_α_eV_Å": 0.11, "conduction_spin_splitting_meV": 0, "conduction_spin_splitting_coefficient_α_eV_Å": 0.11}, "ground_state": {"method": "r²SCAN+rVV10", "program": "dft", "energy_above_hull_meV_per_atom": 50, "magnetic_order": "none"}, "notes_on_the_results": {"notes": ["r²SCAN's gap with the coupling, 0.78 eV, is well under HSE06's with spin–orbit coupling, 1.48, which can make the spin splittings many times too large.", "Without the coupling, the valence edge at the zone-boundary point k = (0, 0, 1) has three levels within 707 meV. With it, the second pair of levels there lies 293 meV lower than the first, and the third 828 meV lower. The closest fit to one threefold level has a split-off energy of 397 meV. That doesn't count as a value, since levels so far apart may be unrelated, and fit by chance.", "Without the coupling, the conduction edge isn't a threefold level that lies clear of the other bands, so it gets no split-off energy.", "Spins at the valence edge: the band's two branches lie within 1 meV of each other. Near Γ they part by 2αk, with a linear coefficient α of 0.11 eV Å along [0 1 0], 0.05 along [1 0 0], and next to nothing at right angles to both. The spins circle round the point at right angles to k, in Rashba's pattern. Their component along any one axis makes up at most 74% of their squared length, with each direction of k weighted by its splitting squared. Rashba's pattern makes up 94% of the spins' squared length, with the same weights.", "Spins at the conduction edge: the band's two branches lie within 1 meV of each other. Near the zone-boundary point k = (0, 0, 1) they part by 2αk, with a linear coefficient α of 0.11 eV Å along [0 1 0] and next to nothing across it. The spins keep mostly to one axis, along [1 0 0]. Their component along it makes up 95% of their squared length, with each direction of k weighted by its splitting squared. Rashba's pattern makes up 71% of the spins' squared length, with the same weights.", "The remaining notes are on the crystal's structure and ground state.", "In our tests on compounds of Rh, Ir, Pd, Pt or Au with oxygen or a halogen, so narrow a gap in r²SCAN+rVV10 was typically 45 to 65% narrower than HSE06's, which may itself be too wide."]}, "run_times": {"this_property": ["r²SCAN single point, 2 runs (7 atoms): 11 s (40 k-points) and 31 s (168 k-points) on 4 vCPUs (Intel Xeon).", "r²SCAN single point with band energies, 2 runs (7 atoms, 96 k-points): 28 s (bands at 18 k-points) and 55 s (bands at 88 k-points) on 4 vCPUs (Intel Xeon).", "r²SCAN+SOC single point with band energies (7 atoms, 54 k-points, with a search for the band edges over many further k-points): 30 s on 16 vCPUs (Intel Xeon).", "Together these used 16 vCPU-minutes."]}}